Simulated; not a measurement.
{"formula": "BaCdP", "space_group": "C2/m", "property": "band gap", "method": {"name": "HSE06, without phonons or spin–orbit coupling, but for the values that name the coupling", "program": "dft", "known_error": "In our tests on 27 semiconductors to which it gave under 1 eV, HSE06 missed the measured gap by 0.2 eV on average."}, "notes": ["HSE06's band edges were sought on its k-mesh, at points where the ground state's bands lie at or near their edges, and where its own levels pointed to a narrower gap. So a place that symmetry doesn't fix is usually taken from those bands, and is only rough.", "Coordinates of k are in the reciprocal axes of the conventional cell."], "structure": {"cell": {"a": 10.971, "b": 4.525, "c": 7.156, "beta": 100.21}, "sites": [["Ba", "4i", 0.1204, 0, 0.2984], ["Cd", "4i", 0.3822, 0, 0.0671], ["P", "4i", 0.1802, 0, 0.7627]], "relaxed_in": "r²SCAN+rVV10", "starting_structure": "a calculated one from the Open Quantum Materials Database"}, "values": {"band_gap_eV": 0.87, "gap_type": "indirect", "valence_top_at": "near k = (1, 0.11, −0.5)", "conduction_bottom_at": "zone-boundary point k = (0, 0, 0.5)", "least_direct_gap_eV": 1.12, "least_direct_gap_at": "zone-boundary point k = (1, 0, −0.5)", "band_gap_with_spin_orbit_eV": 0.87}, "ground_state": {"method": "r²SCAN+rVV10", "program": "dft", "energy_above_hull_meV_per_atom": 39, "band_gap_eV": 0.61, "magnetic_order": "none"}, "notes_on_the_results": {"notes": ["Spin–orbit coupling doesn't change the gap in r²SCAN on this structure, and so is taken not to change HSE06's."]}, "run_times": {"this_property": ["HSE06 single point with band energies (6 atoms, 100 k-points, bands at 4 k-points): 26 s on 16 vCPUs (Intel Xeon).", "r²SCAN single point, 2 runs (6 atoms): 7 s (50 k-points) and 16 s (240 k-points) on 4 vCPUs (Intel Xeon).", "r²SCAN single point with band energies (6 atoms, 162 k-points, bands at 225 k-points): 9 s on 16 vCPUs (Intel Xeon).", "r²SCAN single point with band energies (6 atoms, 162 k-points, bands at 45 k-points): 16 s on 4 vCPUs (Intel Xeon).", "r²SCAN+SOC single point with band energies (6 atoms, 100 k-points, with a search for the band edges over many further k-points): 16 s on 16 vCPUs (Intel Xeon).", "Together these used 16 vCPU-minutes.", "Of these, the runs added for a study of the band edges with spin–orbit coupling (methods run: r²SCAN, r²SCAN+SOC) used 9.3 vCPU-minutes.", "A calculation may also rest on runs that weren't added for it."]}}